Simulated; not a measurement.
{"material": "Ga(010) on AlN(11−20) (wurtzite structure)", "family": "metal films on covalent crystals", "design": {"metal": "Ga(010)", "substrate": "AlN(11-20)"}, "interface": "Ga(010) on AlN(11−20) (wurtzite structure)", "metal_structure": "α-gallium", "model": "A clean film on a clean face, at 0 K. It is strained to a common cell with at least six of its atoms to a layer, and never to a smaller one or a multiple of that, even where the two lattices match, so it usually meets the face at many different sites. The work of adhesion is the work to part them, or twice the metal's surface energy if that is less. The contact angle follows from it by the Young–Dupré equation.", "method": "r²SCAN+rVV10 with PAW at 450 eV, in the DFT code. The learned potential PET-MAD searched for the face's reconstruction and the film's placing, and DFT relaxed the lowest that it found, with the ceramic's lower half held and the film's outer layers rigid. There is no dipole correction. Each material's crystal and surface energy, and an insulator's band edges, were calculated once beforehand, and aren't among this design's timed runs.", "check_against_measurements": {"summary": "This method failed its check. The work of adhesion was compared with published wetting, mostly read at second hand. Nearly all is of liquid drops, whose works were divided by 0.78, the median ratio of the liquids' measured tensions to the calculated surface energies. On 27 pairs, changes were 0.65 J/m² off, where 0.45 was allowed and predicting none gives 0.61, and the values were 0.7 J/m² too high on average, perhaps because the measured faces were oxidised. Changes of metal on one crystal were 0.44 off, against 0.70, and changes of crystal 0.92, against 0.36. The angle was not scored, and the height and the barrier are unchecked. Only six of the listed crystals were compared, and no film of Sb, Bi or a compound.", "properties": {}}, "known_limit": "The work to part is the strained film's, while the metal's surface energy is the unstrained one. The contact angle, the cap on the work of adhesion and any interface energy therefore mix the two, and may be biased where the strain changes the film's area by over 5%, as it does in this cell. The size of that bias wasn't calculated.", "warnings": ["To fit the cell, the film is strained by over 7% in one direction, far more than a thick film would hold. The work to part is that strained film's, while the metal's surface energy, which sets the contact angle and caps the work of adhesion, is the unstrained one."], "caution": "Some of these results are doubtful; see the notes after them.", "work_of_adhesion_J_per_m2": 1.66, "work_to_part_J_per_m2": 1.66, "work_to_part_before_sides_relax_J_per_m2": 2.5, "work_to_part_by_PET_MAD_J_per_m2": 1.45, "given_back_as_sides_relax_J_per_m2": {"film": 0.39, "ceramic": 0.45}, "contact_angle_degrees": 75, "metal_surface_energy_J_per_m2": 1.32, "ceramic_surface_energy_mean_of_both_faces_J_per_m2": 2.71, "first_layer_above_highest_ceramic_atom_angstrom": 1.72, "first_layer_to_nearest_ceramic_atom": {"Ga–Al": {"least_angstrom": 2.55, "mean_angstrom": 2.77, "film_atoms": 10, "film_atoms_near_the_least": 8, "near_means_within_angstrom": 0.35}, "Ga–N": {"least_angstrom": 2.0, "mean_angstrom": 2.31, "film_atoms": 10, "film_atoms_near_the_least": 8, "near_means_within_angstrom": 0.35}}, "in_the_top_angstrom_of_a_cell_of_the_bare_face": "2 N and 2 Al", "area_angstrom2": 106.9, "film_principal_strains": [0.072, -0.0044], "angle_as_laid_between_film_shortest_in_plane_bond_and_face_shortest_repeat_degrees": 7.4, "k_mesh": [3, 3, 1], "electron_barrier_with_HSE06_edges_eV": 2.47, "ceramic_HSE06_gap_on_its_mesh_eV": 5.63, "barrier_range_over_the_middle_atoms_eV": 0.16, "barrier_definition": "The bulk's HSE06 conduction edge, lined up on the electrostatic potential at the slab's middle atoms, less the slab's r²SCAN+rVV10 Fermi level. The range is the span of those atoms' line-ups. That span is between single sites of a thin, relaxed slab, and isn't the mean's error. In 173 test designs the innermost atoms alone moved the mean by at most about 0.25 eV.", "bulk_HSE06_and_r2SCAN_edges_seconds_on_16_CPUs": 20, "crystals": ["Ga is indexed in Cmce, with a = 4.461 Å, b = 7.564 Å, c = 4.491 Å, as DFT relaxed it."], "structure_relaxed_by_PET_MAD": {"cell_angstrom": [[0.0, 9.945, 0.0], [-10.749, 0.0, 0.0], [0.0, 0.0, 29.716]], "elements": ["Al", "Al", "Al", "Al", "Al", "Al", "Al", "Al", "N", "N", "N", "N", "N", "N", "N", "N", "Al", "Al", "Al", "Al", "N", "N", "N", "N", "Al", "Al", "Al", "Al", "N", "N", "N", "N", "Al", "Al", "Al", "Al", "N", "N", "N", "N", "Al", "Al", "Al", "Al", "N", "N", "N", "N", "Al", "Al", "Al", "Al", "Al", "Al", "Al", "Al", "N", "N", "N", "N", "N", "N", "N", "N", "Al", "Al", "Al", "Al", "Al", "Al", "Al", "Al", "N", "N", "N", "N", "N", "N", "N", "N", "Al", "Al", "Al", "Al", "N", "N", "N", "N", "Al", "Al", "Al", "Al", "N", "N", "N", "N", "Ga", "Ga", "Ga", "Ga", "Ga", "Ga", "Ga", "Ga", "Ga", "Ga", "Ga", "Ga", "Ga", "Ga", "Ga", "Ga", "Ga", "Ga", "Ga", "Ga", "Ga", "Ga", "Ga", "Ga", "Ga", "Ga", "Ga", "Ga", "Ga", "Ga", "Ga", "Ga", "Ga", "Ga", "Ga", "Ga", "Ga", "Ga", "Ga", "Ga", "Ga", "Ga", "Ga", "Ga", "Ga", "Ga", "Ga", "Ga", "Ga", "Ga", "Ga", "Ga", "Ga", "Ga", "Ga", "Ga", "Ga", "Ga", "Ga", "Ga"], "positions_angstrom": [[-0.736, 9.861, 5.665], [-6.111, 9.861, 5.665], [-0.736, 4.888, 5.665], [-6.111, 4.888, 5.665], [-4.64, 2.401, 5.665], [-10.015, 2.401, 5.665], [-4.64, 7.374, 5.665], [-10.015, 7.374, 5.665], [-0.895, 3.124, 5.5], [-6.269, 3.124, 5.5], [-0.895, 8.097, 5.5], [-6.269, 8.097, 5.5], [-4.481, 0.638, 5.5], [-9.856, 0.638, 5.5], [-4.481, 5.61, 5.5], [-9.856, 5.61, 5.5], [-3.575, 0.017, 6.987], [-8.949, 0.017, 6.987], [-3.575, 4.99, 6.987], [-8.949, 4.99, 6.987], [-3.582, 3.092, 7.018], [-8.956, 3.092, 7.018], [-3.582, 8.065, 7.018], [-8.956, 8.065, 7.018], [-1.8, 2.504, 6.987], [-7.175, 2.504, 6.987], [-1.8, 7.476, 6.987], [-7.175, 7.476, 6.987], [-1.794, 0.606, 7.019], [-7.168, 0.606, 7.019], [-1.794, 5.578, 7.019], [-7.168, 5.578, 7.019], [-0.896, 0.004, 8.59], [-6.27, 0.004, 8.59], [-0.896, 4.976, 8.59], [-6.27, 4.976, 8.59], [-0.896, 3.078, 8.59], [-6.27, 3.078, 8.59], [-0.896, 8.051, 8.59], [-6.27, 8.051, 8.59], [-4.479, 2.49, 8.59], [-9.853, 2.49, 8.59], [-4.479, 7.462, 8.59], [-9.853, 7.462, 8.59], [-4.479, 0.592, 8.59], [-9.853, 0.592, 8.59], [-4.479, 5.565, 8.59], [-9.853, 5.565, 8.59], [-3.574, -0.01, 10.121], [-8.969, 0.005, 10.146], [-3.585, 4.98, 10.129], [-8.95, 4.975, 10.124], [-1.789, 2.478, 10.119], [-7.167, 2.493, 10.121], [-1.788, 7.468, 10.142], [-7.176, 7.453, 10.122], [-3.575, 3.082, 10.127], [-8.952, 3.075, 10.144], [-3.581, 8.043, 10.154], [-8.967, 8.055, 10.168], [-1.784, 0.581, 10.169], [-7.178, 0.599, 10.132], [-1.796, 5.575, 10.13], [-7.16, 5.559, 10.163], [-0.905, 0.001, 11.744], [-6.274, -0.006, 11.647], [-0.883, 4.976, 11.642], [-6.27, 4.982, 11.728], [-4.468, 2.473, 11.65], [-9.836, 2.475, 11.685], [-4.481, 7.45, 11.695], [-9.863, 7.475, 11.722], [-0.864, 3.082, 11.667], [-6.254, 3.087, 11.711], [-0.907, 8.059, 11.76], [-6.268, 8.054, 11.687], [-4.49, 0.581, 11.677], [-9.861, 0.581, 11.763], [-4.485, 5.562, 11.722], [-9.853, 5.582, 11.684], [-3.606, 9.929, 13.215], [-8.956, 9.942, 13.309], [-3.541, 4.922, 13.207], [-8.971, 4.959, 13.2], [-3.522, 3.059, 13.148], [-8.904, 3.093, 13.219], [-3.609, 8.054, 13.268], [-8.952, 8.067, 13.312], [-1.763, 2.48, 13.186], [-7.18, 2.436, 13.175], [-1.846, 7.43, 13.26], [-7.178, 7.486, 13.196], [-1.85, 0.609, 13.275], [-7.203, 0.59, 13.166], [-1.799, 5.573, 13.158], [-7.222, 5.602, 13.263], [-6.601, 15.681, 15.159], [-6.007, 10.197, 14.725], [-12.064, 7.951, 16.078], [-11.383, 15.105, 14.692], [-15.246, 12.311, 14.732], [-4.879, 7.864, 14.842], [-10.251, 12.814, 14.728], [-12.004, 10.546, 15.192], [-9.764, 17.12, 14.914], [-14.926, 14.98, 15.634], [-8.817, 13.139, 16.746], [-9.634, 8.379, 17.263], [-14.463, 7.168, 17.065], [-13.446, 12.532, 16.528], [-7.084, 11.026, 16.736], [-8.319, 6.061, 17.007], [-9.534, 10.553, 16.007], [-14.252, 9.752, 16.45], [-12.644, 15.122, 16.773], [-6.109, 13.445, 16.533], [-7.561, 7.635, 19.009], [-9.711, 11.613, 19.009], [-14.01, 9.624, 19.009], [-11.86, 15.591, 19.009], [-5.411, 13.602, 19.009], [-5.067, 16.247, 19.009], [-7.217, 10.28, 19.009], [-11.517, 8.291, 19.009], [-9.367, 14.258, 19.009], [-13.666, 12.269, 19.009], [-9.711, 6.64, 20.434], [-11.86, 10.618, 20.434], [-5.411, 8.629, 20.434], [-14.01, 14.597, 20.434], [-7.561, 12.608, 20.434], [-7.217, 15.253, 20.434], [-9.367, 9.286, 20.434], [-13.666, 7.297, 20.434], [-11.517, 13.264, 20.434], [-5.067, 11.275, 20.434], [-6.486, 15.591, 22.791], [-8.636, 9.624, 22.791], [-12.936, 7.635, 22.791], [-10.786, 13.602, 22.791], [-15.085, 11.613, 22.791], [-6.142, 8.291, 22.791], [-8.292, 12.269, 22.791], [-12.592, 10.28, 22.791], [-10.442, 16.247, 22.791], [-14.741, 14.258, 22.791], [-8.636, 14.597, 24.216], [-10.786, 8.629, 24.216], [-15.085, 6.64, 24.216], [-12.936, 12.608, 24.216], [-6.486, 10.618, 24.216], [-8.292, 7.297, 24.216], [-10.442, 11.275, 24.216], [-14.741, 9.286, 24.216], [-12.592, 15.253, 24.216], [-6.142, 13.264, 24.216]]}, "structure_relaxed_by_DFT": {"cell_angstrom": [[0.0, 9.945, 0.0], [-10.749, 0.0, 0.0], [0.0, 0.0, 29.716]], "elements": ["Al", "Al", "Al", "Al", "Al", "Al", "Al", "Al", "N", "N", "N", "N", "N", "N", "N", "N", "Al", "Al", "Al", "Al", "N", "N", "N", "N", "Al", "Al", "Al", "Al", "N", "N", "N", "N", "Al", "Al", "Al", "Al", "N", "N", "N", "N", "Al", "Al", "Al", "Al", "N", "N", "N", "N", "Al", "Al", "Al", "Al", "Al", "Al", "Al", "Al", "N", "N", "N", "N", "N", "N", "N", "N", "Al", "Al", "Al", "Al", "Al", "Al", "Al", "Al", "N", "N", "N", "N", "N", "N", "N", "N", "Al", "Al", "Al", "Al", "N", "N", "N", "N", "Al", "Al", "Al", "Al", "N", "N", "N", "N", "Ga", "Ga", "Ga", "Ga", "Ga", "Ga", "Ga", "Ga", "Ga", "Ga", "Ga", "Ga", "Ga", "Ga", "Ga", "Ga", "Ga", "Ga", "Ga", "Ga", "Ga", "Ga", "Ga", "Ga", "Ga", "Ga", "Ga", "Ga", "Ga", "Ga", "Ga", "Ga", "Ga", "Ga", "Ga", "Ga", "Ga", "Ga", "Ga", "Ga", "Ga", "Ga", "Ga", "Ga", "Ga", "Ga", "Ga", "Ga", "Ga", "Ga", "Ga", "Ga", "Ga", "Ga", "Ga", "Ga", "Ga", "Ga", "Ga", "Ga"], "positions_angstrom": [[-0.736, 9.861, 5.665], [-6.111, 9.861, 5.665], [-0.736, 4.888, 5.665], [-6.111, 4.888, 5.665], [-4.64, 2.401, 5.665], [-10.015, 2.401, 5.665], [-4.64, 7.374, 5.665], [-10.015, 7.374, 5.665], [-0.895, 3.124, 5.5], [-6.269, 3.124, 5.5], [-0.895, 8.097, 5.5], [-6.269, 8.097, 5.5], [-4.481, 0.638, 5.5], [-9.856, 0.638, 5.5], [-4.481, 5.61, 5.5], [-9.856, 5.61, 5.5], [-3.575, 0.017, 6.987], [-8.949, 0.017, 6.987], [-3.575, 4.99, 6.987], [-8.949, 4.99, 6.987], [-3.582, 3.092, 7.018], [-8.956, 3.092, 7.018], [-3.582, 8.065, 7.018], [-8.956, 8.065, 7.018], [-1.8, 2.504, 6.987], [-7.175, 2.504, 6.987], [-1.8, 7.476, 6.987], [-7.175, 7.476, 6.987], [-1.794, 0.606, 7.019], [-7.168, 0.606, 7.019], [-1.794, 5.578, 7.019], [-7.168, 5.578, 7.019], [-0.896, 0.004, 8.59], [-6.27, 0.004, 8.59], [-0.896, 4.976, 8.59], [-6.27, 4.976, 8.59], [-0.896, 3.078, 8.59], [-6.27, 3.078, 8.59], [-0.896, 8.051, 8.59], [-6.27, 8.051, 8.59], [-4.479, 2.49, 8.59], [-9.853, 2.49, 8.59], [-4.479, 7.462, 8.59], [-9.853, 7.462, 8.59], [-4.479, 0.592, 8.59], [-9.853, 0.592, 8.59], [-4.479, 5.565, 8.59], [-9.853, 5.565, 8.59], [-3.572, -0.005, 10.125], [-8.969, 0.009, 10.155], [-3.586, 4.981, 10.139], [-8.952, 4.976, 10.129], [-1.787, 2.482, 10.127], [-7.164, 2.497, 10.136], [-1.784, 7.47, 10.151], [-7.175, 7.456, 10.127], [-3.574, 3.084, 10.117], [-8.951, 3.077, 10.131], [-3.578, 8.045, 10.141], [-8.966, 8.056, 10.154], [-1.781, 0.582, 10.156], [-7.178, 0.601, 10.118], [-1.797, 5.575, 10.123], [-7.16, 5.56, 10.151], [-0.9, 0.008, 11.748], [-6.27, 0.005, 11.644], [-0.889, 4.978, 11.653], [-6.27, 4.98, 11.732], [-4.466, 2.484, 11.658], [-9.832, 2.482, 11.69], [-4.481, 7.454, 11.693], [-9.859, 7.478, 11.724], [-0.867, 3.084, 11.653], [-6.253, 3.091, 11.703], [-0.904, 8.065, 11.748], [-6.265, 8.059, 11.664], [-4.488, 0.593, 11.653], [-9.854, 0.586, 11.747], [-4.483, 5.566, 11.718], [-9.86, 5.587, 11.664], [-3.622, 9.944, 13.212], [-8.935, 9.961, 13.319], [-3.536, 4.939, 13.234], [-8.981, 4.968, 13.195], [-3.51, 3.076, 13.138], [-8.901, 3.112, 13.194], [-3.617, 8.067, 13.242], [-8.929, 8.074, 13.28], [-1.746, 2.488, 13.208], [-7.158, 2.462, 13.227], [-1.859, 7.45, 13.261], [-7.153, 7.498, 13.201], [-1.86, 0.611, 13.253], [-7.177, 0.602, 13.149], [-1.798, 5.596, 13.155], [-7.235, 5.616, 13.235], [-6.663, 15.644, 15.163], [-5.958, 10.193, 14.707], [-12.066, 7.882, 16.045], [-11.337, 15.192, 14.712], [-15.321, 12.384, 14.717], [-4.916, 7.839, 14.838], [-10.322, 12.874, 14.697], [-12.061, 10.5, 15.206], [-9.718, 17.18, 14.918], [-15.017, 15.021, 15.67], [-8.909, 13.052, 16.729], [-9.626, 8.528, 17.234], [-14.43, 7.196, 17.054], [-13.483, 12.484, 16.474], [-7.244, 10.915, 16.642], [-8.415, 6.079, 16.978], [-9.614, 10.56, 15.753], [-14.28, 9.756, 16.42], [-12.697, 15.021, 16.737], [-6.24, 13.404, 16.49], [-7.571, 7.636, 18.964], [-9.721, 11.614, 18.964], [-14.02, 9.625, 18.964], [-11.87, 15.592, 18.964], [-5.421, 13.603, 18.964], [-5.077, 16.248, 18.964], [-7.227, 10.281, 18.964], [-11.527, 8.292, 18.964], [-9.377, 14.259, 18.964], [-13.676, 12.27, 18.964], [-9.721, 6.641, 20.389], [-11.87, 10.619, 20.389], [-5.421, 8.63, 20.389], [-14.02, 14.597, 20.389], [-7.571, 12.608, 20.389], [-7.227, 15.254, 20.389], [-9.377, 9.287, 20.389], [-13.676, 7.298, 20.389], [-11.527, 13.265, 20.389], [-5.077, 11.276, 20.389], [-6.496, 15.592, 22.746], [-8.646, 9.625, 22.746], [-12.946, 7.636, 22.746], [-10.796, 13.603, 22.746], [-15.095, 11.614, 22.746], [-6.152, 8.292, 22.746], [-8.302, 12.27, 22.746], [-12.602, 10.281, 22.746], [-10.452, 16.248, 22.746], [-14.751, 14.259, 22.746], [-8.646, 14.597, 24.171], [-10.796, 8.63, 24.171], [-15.095, 6.641, 24.171], [-12.946, 12.608, 24.171], [-6.496, 10.619, 24.171], [-8.302, 7.298, 24.171], [-10.452, 11.276, 24.171], [-14.751, 9.286, 24.171], [-12.602, 15.254, 24.171], [-6.152, 13.265, 24.171]]}, "notes_on_the_results": {"warnings": ["The first layer's atoms have moved sideways against one another by 1.3 Å in rms, so that layer has turned or rearranged under the rest of the film, and the results are for that structure. In PET-MAD this placing takes 1.45 J/m² to part, against a median of 1.39 for all 16.", "Ga(010) is a costly face of α-Ga (1.32 J/m², against 0.75 for (100) by the same method), so it overstates how strongly gallium can hold."]}, "run_times": ["search of a film's placings with PET-MAD (156 atoms): 241 s on 16 vCPUs (AMD EPYC).", "r²SCAN+rVV10 relaxation of a slab, 6 runs (60 to 156 atoms): 80 to 1,269 s each on 16 vCPUs (AMD EPYC, Intel Xeon).", "r²SCAN+rVV10 levels of a slab (156 atoms): 104 s on 16 vCPUs (Intel Xeon)."]}